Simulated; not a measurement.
{"formula": "Sc2NiPt2", "space_group": "Immm", "property": "electric field gradients and quadrupole couplings", "method": {"name": "r²SCAN", "program": "our DFT code", "known_error": "These runs use our DFT code's usual PAW data, as the ground state did."}, "notes": ["The gradients are for atoms at rest. Vzz is the tensor's principal value of largest size. A coupling is the size of eQVzz/h, for the isotope's tabulated quadrupole moment Q (Stone, IAEA, INDC(NDS)-0833, 2021).", "Spin–orbit coupling is left out, which can move the gradients at and beside Pt. In our tests it moved some heavy elements' by next to nothing, and Bi's in Bi₂Se₃ by over half.", "We haven't compared a gradient at Pt with measurement, so the known error doesn't cover it.", "The gradients are those of the magnetic state, whose order, uneven filling of the orbitals or slight distortion can give a site a gradient or an asymmetry that the structure's symmetry forbids. Where it makes a site's atoms differ, the largest is given. An NQR line leaves out the hyperfine field of that order, which would split it."], "caution": "Some of these results are doubtful; see the notes after them.", "structure": {"cell": {"a": 4.14, "b": 5.482, "c": 7.632}, "sites": [["Sc", "4i", 0, 0, 0.301], ["Ni", "2b", 0, 0.5, 0.5], ["Pt", "4g", 0, 0.2605, 0]], "relaxed_in": "r²SCAN", "starting_structure": "a calculated one from the Alexandria database"}, "values": {"sites": {"Sc": {"Vzz_1e21_V_per_m2": -2.86, "asymmetry": 0.03, "isotope": "45Sc", "quadrupole_coupling_size_MHz": 15.2, "highest_NQR_line_MHz": 3.25}, "Ni": {"Vzz_1e21_V_per_m2": 4.69, "asymmetry": 0.19, "isotope": "61Ni", "quadrupole_coupling_size_MHz": 18.4, "highest_NQR_line_MHz": 9.25}, "Pt": {"Vzz_1e21_V_per_m2": 40.7, "asymmetry": 0.41, "Vzz_axis": "along c"}}}, "ground_state": {"method": "r²SCAN", "program": "our DFT code", "energy_above_hull_meV_per_atom": 105, "magnetic_order": "ferromagnetic", "kind_of_order_is_decided_in_this_method": false}, "notes_on_the_results": {"notes": ["By Löwdin's projections in our DFT code, Pt's d orbitals hold 9.02 electrons, and dxy + dx²−y² − (dxz + dyz)/2 − dz² is −0.07, with z along the axis of Vzz. These counts move charge from anions to cations, so they compare only between sites with like neighbours, and to about 0.03 electron. A positive imbalance makes Vzz more positive, but uneven p orbitals, which aren't counted, often outweigh it.", "The gradient at Pt is what is left of large parts that cancel.", "The gradient at Ni is less sure than the known error says. In our repeats of gradients over 0.3 × 10²¹ V/m² that passed our other checks, our DFT code's and VASP's sizes differed by over a quarter at 17 of 48 sites of Ni, against 4% of the sites of most other elements.", "At Sc and Ni, a coarser mesh of k-points may change the gradient by up to a quarter, or by 0.04 × 10²¹ V/m² where it is small.", "The remaining notes are on the crystal's structure and ground state.", "The magnetic order is undecided, since the lowest states are too close to rank with confidence. DFT often gives a metal weak moments that the real one lacks, so this one's may not be real."]}, "run_times": {"this_property": ["Our DFT code, r²SCAN single point with electric field gradients (5 atoms, 4,800 k-points, spin-polarised): 2.2 min on 16 vCPUs (Intel Xeon).", "Our DFT code, r²SCAN single point with electric field gradients on a coarser k-mesh as a check (5 atoms, 2,304 k-points, spin-polarised): 84 s on 4 vCPUs (Intel Xeon).", "Our DFT code, r²SCAN single point (5 atoms, 1,152 k-points, spin-polarised): 1.9 min on 4 vCPUs (AMD EPYC).", "Together these used 49 vCPU-minutes."]}}